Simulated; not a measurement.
{"formula": "MgSnAsP", "space_group": "I2_12_12_1", "property": "point defect", "of": {"defect": "Al on Mg's site"}, "method": {"name": "HSE06 supercell at one k-point, with the atoms held where r²SCAN+rVV10 left them after a search in PBEsol, and corrected for its size", "program": "VASP 6.6.1, with our DFT code for the band gap and the permittivities, and pydefect 0.10.1 for the correction", "known_error": "Twenty donors' levels were 0.13 eV from measured ones on average, but the eight deeper than 0.1 eV were 0.3 off and the worst 1.2."}, "notes": ["Charges from +1 to −1 were calculated, in a supercell of 48 atoms whose images lie 11.1 Å apart. There, at one mean-value k-point, away from Γ, VASP relaxed nine defect structures with PBEsol, and then, with r²SCAN+rVV10, the best at each charge that the defect held. A relaxation stops, often at its first step in the second functional, once it is predicted to gain under 4 meV more in the first or 8 meV in the second, and that gain is counted. One that runs out of steps may have up to 50 meV left. The size correction (after Kumagai and Oba) uses a static permittivity of 10.9 to 11.8 by axis.", "Only the nearest neighbours are listed, so longer bonds may be left out.", "A shallow level's depth isn't the hybrid's own, since the model takes its mass and permittivity from the study in r²SCAN.", "The remaining notes are on the crystal's structure and ground state.", "The gap in r²SCAN+rVV10 is typically 20 to 30% too narrow, by our tests."], "structure": {"cell": {"a": 5.934, "b": 6.011, "c": 11.674}, "sites": [["Mg", "4c", 0, 0.25, 0.1169], ["Sn", "4c", 0, 0.25, 0.6235], ["As", "4a", 0.7562, 0, 0.25], ["P", "4b", 0.25, 0.9916, 0]], "relaxed_in": "r²SCAN+rVV10", "starting_structure": "a calculated one from the Open Quantum Materials Database"}, "values": {"host_band_gap_eV": 1.71, "stable_charges": [1, 0], "transition_levels": [{"charges": "+1/0", "above_valence_band_eV": 1.7, "below_conduction_band_eV": 0.02, "kind": "shallow donor"}]}, "ground_state": {"method": "r²SCAN+rVV10", "program": "our DFT code", "energy_above_hull_meV_per_atom": 3, "magnetic_order": "none"}, "notes_on_the_results": {"notes": ["VASP then ran HSE06 on three of the defect's structures and on the perfect cell, with the atoms held. Those are the states that were stable in r²SCAN or might become so, and the hybrid hasn't tested any other charge. The valence-band top is the perfect cell's highest level, moved by r²SCAN's step from its k-point to the true top, and the gap of 1.7 eV is HSE06's by our DFT code. These values leave out spin–orbit coupling, which narrows the ground state's gap by 0.04 eV.", "As the Fermi level rises through the gap, the defect's charge goes from +1 to 0. (+1/0) is shallow: no deeper state of its electron was found, and a hydrogen-like model with a calculated band mass of 0.15 free-electron masses binds it by roughly 0.016 eV. No negative state was found to be stable in the gap (though the crossing (+1/−1) lies only 0.28 eV inside the conduction band).", "Counting from the valence-band top, the study from r²SCAN+rVV10's energies, in the same gap, has (+1/0) shallow, about 0.016 eV from the conduction-band bottom by a hydrogen-like model.", "At a charge of +1, it has 2 P at 2.42 Å and 2 As at 2.49 Å, where Mg had 2 P at 2.54 Å and 2 As at 2.60 Å.", "At a charge of −1 the extra electrons spread widely from each of the search's usual starting structures that settled in PBEsol, whose conduction band lies too low. So four distorted starting structures were relaxed again at a k-point where that band lies 0.09 eV higher. The lowest structure that kept those electrons localised was relaxed in r²SCAN+rVV10 at the usual k-point, and kept them there too."]}, "run_times": {"this_property": ["Our DFT code, r²SCAN single point, 2 runs (8 atoms): 4 s (48 k-points) and 14 s (200 k-points) on 4 vCPUs.", "Our DFT code, r²SCAN single point with band energies, 3 runs (8 atoms): from 5 s (5×5×5 k-mesh, bands at 4 k-points) to 22 s (48 k-points, bands at 76 k-points) on 4 vCPUs, summing to 41 s.", "Our DFT code, HSE06 single point with band energies (8 atoms, 75 k-points, bands at 3 k-points): 69 s on 16 vCPUs (AMD EPYC).", "Our DFT code, r²SCAN DFPT Γ-point phonons, permittivity and Born charges with their ground state (8 atoms, 135 k-points, 540-point k-mesh for the density and further k-points of its own for the field's response): 82 s on 16 vCPUs (AMD EPYC).", "pydefect, finite-size charge corrections, 16 runs: 2 to 4 s each on 4 vCPUs, summing to 41 s.", "Its runs, timed or not, include those on the perfect crystal, and the semilocal search for the defect's structures."]}}